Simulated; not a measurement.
{"title": "Cr dissolved in Zr", "series": ["Cr in elemental metals, between the sites", "Cr in elemental metals, on the host's site", "Guests in Zr, between the sites", "Guests in Zr, on the host's site"], "method": "Plane-wave PAW DFT in our DFT code, in a neutral periodic cell of the ideal crystal, of fixed size, at 0 K, with no zero-point energy or spin–orbit coupling. The learned potential PET-MAD-S 1.6 proposed starting structures, and gives none of the values. r²SCAN relaxed them with quicker settings: a 2×2×2 k-mesh, a smearing of 0.2 eV, coarser grids, larger cores for a host's late metals, and plane waves that fade out around 390 eV. r²SCAN's energies are single points at those structures, on a 5×5×4 mesh (interpolated from a coarser one) with that cutoff at 510 eV and a search for lower electronic and magnetic states, and are extrapolated from a smearing of 0.1 eV to none. PBEsol, RPBE and optB86b-vdW gave single points on the coarse mesh, with spin only where r²SCAN has moments and with those structures stretched to each one's own lattice, and take r²SCAN's correction for the mesh.", "definitions": "A solution energy is that of putting one guest atom in the crystal, and is positive where that costs energy. The guest comes from body-centred cubic Cr, begun antiferromagnetic, whose atoms' moments, in μB, are 2.5 in r²SCAN, 0.0 in PBEsol, 1.4 in RPBE and 0.8 in optB86b-vdW. A removed host atom joins the host. A relaxation volume is by how much the defect would swell the crystal at a fixed shape (which the bulk modulus also assumes), from the cell's pressure. The strain energy is roughly what that swelling would take off the solution energy, and hasn't been taken off. A route's highest saddle includes the making of any vacancy, and so is its activation energy in equilibrium, along its easiest direction. Routes and sites that aren't listed aren't compared, and may be lower.", "known_errors": "These solution energies haven't been checked against measurements. Fast diffusers' activation energies in Ti and Zr were on average 24% off the measured ones. That misses our mark for the values. In metals, solutes' activation energies by vacancies were on average 6% off the measured ones, and their differences 74%. That misses our mark for the differences. In tests, a final mesh 1.6 times as dense moved 9 solution energies by 0.03 eV on average (0.9% of their size, and 0.06 eV at most). Cells of twice the size moved 15 solution energies by 0.05 eV on average (1.4% of their size, and 0.19 eV at most). VASP in our DFT code's place moved 9 solution energies by 0.01 eV on average (0.3% of their size, and 0.03 eV at most).", "host": {"name": "Zr", "structure": "hexagonal close-packed", "space_group": "P6_3/mmc (194)", "r²SCAN lattice constants, Å": [3.245, 3.245, 5.155], "r²SCAN bulk modulus, GPa": 95, "supercell": "96 sites, at least 12.98 Å from their images"}, "sites": {"on the Zr site": {"solution energy, eV": {"r²SCAN": 0.8, "PBEsol": 1.33, "RPBE": 0.96, "optB86b-vdW": 1.21}, "agreement": "r²SCAN, PBEsol, RPBE and optB86b-vdW put it from 0.80 to 1.33 eV, a spread of 66% of r²SCAN's value.", "in r²SCAN": {"guest's nearest atoms' distances, Å": {"Zr": [3.13, 3.13, 3.13, 3.13, 3.13, 3.13, 3.21, 3.21, 3.22, 3.22, 3.22, 3.22]}, "guest's moment, μB": 3.66, "relaxation volume, Å³": -7.3, "those distances in the perfect crystal, Å": {"Zr": [3.19, 3.19, 3.19, 3.19, 3.19, 3.19, 3.24, 3.24, 3.24, 3.24, 3.24, 3.24]}, "guest's distance from the site, Å": 0.0, "largest move of a host atom, Å": 0.06, "strain energy of the fixed cell, eV": 0.01, "atoms around the guest (x y z from it, Å)": "Zr -1.59 -0.92 -2.54; Zr -1.59 -0.92 2.54; Zr 0.01 1.84 2.54; Zr 0.01 1.84 -2.54; Zr 1.60 -0.92 -2.54; Zr 1.60 -0.92 2.54; Zr -1.64 2.76 0.00; Zr 1.64 2.76 0.00; Zr -1.58 -2.80 0.00; Zr 3.22 0.04 0.00; Zr 1.58 -2.81 0.00; Zr -3.22 0.04 0.00"}}, "added, as an interstitial": {"solution energy, eV": {"r²SCAN": 2.36, "PBEsol": 2.03, "RPBE": 2.13, "optB86b-vdW": 2.04}, "agreement": "r²SCAN, PBEsol, RPBE and optB86b-vdW put it from 2.03 to 2.36 eV, a spread of 14% of r²SCAN's value.", "in r²SCAN": {"form": "The guest lies off the sites, 1.81 Å from the nearest.", "guest's nearest atoms' distances, Å": {"Zr": [2.26, 2.29, 2.3]}, "guest's moment, μB": 1.34, "relaxation volume, Å³": 13.6, "guest's moment in the other methods, μB": {"PBEsol": 0.0, "RPBE": 0.0, "optB86b-vdW": 0.0}, "atoms around the guest (x y z from it, Å)": "Zr -1.94 -1.15 0.00; Zr 0.10 2.29 0.00; Zr 2.03 -1.08 0.00; Zr -1.53 0.94 -2.54; Zr -1.53 0.94 2.54; Zr 0.07 -1.83 -2.53; Zr 0.07 -1.83 2.53; Zr 1.67 0.95 -2.53; Zr 1.67 0.95 2.53", "strain energy of the fixed cell, eV": 0.02}}}, "compared": {"lowest of these sites": {"r²SCAN": "Zr site", "PBEsol": "Zr site", "RPBE": "Zr site", "optB86b-vdW": "Zr site"}, "each route's highest saddle over the guest on its lowest site, eV": {"as an interstitial": {"r²SCAN": 1.74, "PBEsol": 0.84, "RPBE": 1.23, "optB86b-vdW": 0.92}, "by vacancies": {"r²SCAN": 3.06, "PBEsol": 2.97, "RPBE": 2.79, "optB86b-vdW": 2.93}}, "lowest of these routes": {"r²SCAN": "as an interstitial", "PBEsol": "as an interstitial", "RPBE": "as an interstitial", "optB86b-vdW": "as an interstitial"}}, "run_times": ["r²SCAN relaxation of the perfect supercell, in our DFT code (96 atoms): 91 s on 16 vCPUs (AMD EPYC).", "r²SCAN single points at the full cutoff, on the fine mesh with a search for lower electronic states, and on the coarse mesh, in our DFT code (96 atoms): 690 s on 32 vCPUs (AMD EPYC).", "single points in PBEsol, RPBE, optB86b-vdW, in our DFT code (96 atoms): 165 s on 8 vCPUs (AMD EPYC).", "relaxations of a reference crystal or molecule in each functional, in our DFT code, 4 runs (2 atoms): 7 to 24 s each on 8 vCPUs (AMD EPYC).", "a search for single sites' forms with the learned potential PET-MAD-S 1.6, which only proposes structures (96 atoms): 112 s on 4 vCPUs (AMD EPYC).", "r²SCAN relaxations of one site, in our DFT code (96 atoms): 361 s on 8 vCPUs (AMD EPYC).", "r²SCAN single points at the full cutoff, on the fine mesh with a search for lower electronic states, and on the coarse mesh, in our DFT code, 3 runs (96 to 97 atoms): 35 to 53 s each on one H100.", "single points in PBEsol, RPBE, optB86b-vdW, in our DFT code, 2 runs (96 to 97 atoms): 38 to 46 s each on one H100.", "a search for forms and paths with the learned potential PET-MAD-S 1.6, which only proposes structures (97 atoms): 341 s on 8 vCPUs (AMD EPYC).", "a stretch of the search for the lowest path, which is many r²SCAN relaxations and elastic bands, in our DFT code, 7 runs (97 atoms): 2 to 13,254 s each on 16 vCPUs (AMD EPYC, Intel Xeon)."]}